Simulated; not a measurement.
{"material": "amorphous P₀.₈Mg₀.₂O₂.₂ on monolayer MoS₂", "family": "amorphous insulators on monolayer channels", "design": {"channel": "MoS2", "host": "P", "guest": "Mg", "share": 0.2, "nitrogen": 0}, "what": "one periodic stack of amorphous P₀.₈Mg₀.₂O₂.₂ and monolayer MoS₂, with two interfaces", "formula": "Mg8Mo12H8O92P32S24", "method": "A stack is periodic, with one perfect trigonal prismatic sheet of 12 formula units between the two faces of a film of the insulator. The film was melted and quenched alone by the learned potential PET-MAD, with every mass set to 25 u, and four hydrogens on each face, which extra anions balance (two H₂O in an oxide). Restraints kept it within 21 Å, the anions apart, and each hydrogen on an anion near its face. That potential, with D3's dispersion, laid the sheet on the film and set the stack's height. Then r²SCAN+rVV10 relaxed its atoms for up to about eight steps at Γ, and r²SCAN at one other k-point lined up the sheet and the film's middle by the potentials at their atoms. The insulator's edges are medians over 5 cells of the glass alone, which PET-MAD quenched and r²SCAN relaxed. They are from PBE0 with 1/ε∞ of exact exchange, in one snapshot of PET-MAD's zero-point and 300 K vibrations. The sheet is cut from the 2H crystal, as r²SCAN+rVV10 relaxes that. Its edges are the free sheet's in HSE06, each moved as spin–orbit coupling moves r²SCAN's. The code is our DFT code, but for the crystal, the spin–orbit shifts and the glass's ε∞, which are VASP's.", "check_against_measurements": {"summary": "This method failed its check, against 20 barriers for holes by photoemission on MoS₂ and WS₂ of one or more layers. A change of insulator was 1.31 eV off (root mean square), where 0.5 was allowed and predicting no change gives 1.28. The values were 1.0 eV off, and the worst, one each of TiO₂ and ZnO, 2.5 eV. Three changes of channel on silica were 0.95 eV off, against 0.57. Six conduction edges by internal photoemission were from 0.4 eV too low to 1.4 eV too high. These figures are from before hydrogen was tethered to the anions in the melt. The channel's gap, which the barrier for electrons subtracts, is unchecked, as are the density, the permittivity and the bonds.", "properties": {}}, "caveats": ["The barriers rest on the dipoles of the film's faces, which the potential and the assumed amount of hydrogen set, and the standard errors leave that out. The potential feels no long-range field, and nothing keeps a film unpolarised. So a stack's barriers are for the film's middle, between faces whose own can differ by 2 eV. An insulator that is grown on a sheet may meet it quite differently, and its screening of the sheet's gap isn't included.", "A stack has a gap if r²SCAN gives it over 0.3 eV at its one k-point. The others are averaged in, and the mean is unsound if they are the majority.", "By our own rule, a cell is partly crystallised if its cations' strongest Bragg peak is over half a perfect crystal's. Glassy ones have 0.15 to 0.4 of it, and some lie between.", "The hybrid's gaps of these glasses can miss those of real films by about 2 eV either way. Silica's is 9.9 eV against a measured 8.9 (Afanas'ev and Stesmans, 2000).", "The quick quench leaves defects in some films, such as molecules of water, or silicon with under four anions."], "this_stack": {"electron_barrier_ev": 2.41, "hole_barrier_ev": 4.673, "r2scan_gap_at_one_k_point_ev": 2.127}, "mean_of_all_stacks": {"electron_barrier_ev": 2.869, "hole_barrier_ev": 4.214, "percent_with_a_gap": 75.0}, "partly_crystallised": false, "strongest_bragg_peak_of_the_cations": 0.176, "closest_pair_across_without_hydrogen": {"atoms": "S–O", "angstrom": 3.04}, "hydrogens_on_no_anion": 0, "oxygens_with_two_or_more_hydrogens": 1, "quench_ps": 15.3, "structure_from_learned_potential": {"lattice_angstrom": [[11.0, 0.0, 0.0], [-5.5, 9.526, 0.0], [0.0, 0.0, 28.013]], "sites_fractional": [["Mo", 0.1449, 0.6623, 0.0553], ["S", 0.8109, 0.3301, 0.0009], ["S", 0.8097, 0.3282, 0.1111], ["Mo", 0.3111, 0.9954, 0.0547], ["S", 0.978, 0.662, 0.0001], ["S", 0.9782, 0.6631, 0.1111], ["Mo", 0.1444, 0.1616, 0.0547], ["S", 0.8121, 0.8289, 0.9989], ["S", 0.8099, 0.8285, 0.1099], ["Mo", 0.3113, 0.4949, 0.0551], ["S", 0.9781, 0.163, 0.9995], ["S", 0.9771, 0.1602, 0.1102], ["Mo", 0.4766, 0.8276, 0.0539], ["S", 0.144, 0.4946, 0.0002], ["S", 0.1451, 0.4958, 0.1109], ["Mo", 0.4771, 0.3281, 0.0546], ["S", 0.1447, 0.9955, 0.9993], ["S", 0.1456, 0.9964, 0.1103], ["Mo", 0.6439, 0.662, 0.0542], ["S", 0.3105, 0.3284, 0.9992], ["S", 0.3107, 0.3279, 0.1103], ["Mo", 0.8106, 0.9948, 0.0542], ["S", 0.4767, 0.6608, 0.9988], ["S", 0.4782, 0.663, 0.1099], ["Mo", 0.6435, 0.1614, 0.055], ["S", 0.3097, 0.8282, 0.9992], ["S", 0.3123, 0.8298, 0.1102], ["Mo", 0.8107, 0.4957, 0.0557], ["S", 0.4776, 0.1615, 0.9991], ["S", 0.4773, 0.1621, 0.1104], ["Mo", 0.9784, 0.8294, 0.0551], ["S", 0.6451, 0.4952, 0.9992], ["S", 0.6427, 0.4961, 0.1097], ["Mo", 0.9772, 0.3282, 0.0557], ["S", 0.6442, 0.9957, 0.9987], ["S", 0.6417, 0.9922, 0.109], ["O", 0.724, 0.8593, 0.2391], ["P", 0.106, 0.7533, 0.6532], ["O", 0.3945, 0.0179, 0.4681], ["O", 0.5932, 0.991, 0.4915], ["O", 0.5684, 0.2254, 0.3148], ["P", 0.0184, 0.9734, 0.7994], ["P", 0.5378, 0.4398, 0.2338], ["O", 0.7738, 0.0444, 0.5538], ["O", 0.8234, 0.1822, 0.2867], ["P", 0.8755, 0.9242, 0.2449], ["O", 0.7446, 0.2255, 0.6009], ["P", 0.1487, 0.3547, 0.5844], ["P", 0.9851, 0.2684, 0.389], ["O", 0.4366, 0.1577, 0.835], ["O", 0.4746, 0.4748, 0.7066], ["O", 0.3385, 0.2196, 0.3259], ["O", 0.918, 0.9201, 0.8456], ["P", 0.0412, 0.8531, 0.2587], ["O", 0.8661, 0.2787, 0.9049], ["P", 0.3444, 0.3559, 0.7234], ["P", 0.4795, 0.2442, 0.7915], ["O", 0.2207, 0.0801, 0.6165], ["O", 0.0428, 0.3515, 0.8385], ["O", 0.7727, 0.5916, 0.8501], ["O", 0.4961, 0.7497, 0.4251], ["O", 0.5179, 0.2202, 0.6123], ["P", 0.6679, 0.3138, 0.6059], ["O", 0.4721, 0.9106, 0.3621], ["O", 0.2293, 0.7745, 0.8431], ["O", 0.4245, 0.9714, 0.5553], ["O", 0.7408, 0.9295, 0.7106], ["O", 0.8592, 0.4752, 0.3127], ["O", 0.2182, 0.3635, 0.7373], ["O", 0.8398, 0.2598, 0.3866], ["O", 0.1821, 0.0256, 0.3804], ["O", 0.7753, 0.5917, 0.4938], ["Mg", 0.7607, 0.2816, 0.3273], ["O", 0.8937, 0.5296, 0.7185], ["P", 0.8732, 0.1785, 0.2382], ["O", 0.6592, 0.8033, 0.5153], ["O", 0.0619, 0.0902, 0.4657], ["O", 0.2293, 0.4792, 0.2469], ["O", 0.0367, 0.5303, 0.8959], ["O", 0.7732, 0.023, 0.8805], ["O", 0.9546, 0.6081, 0.5378], ["O", 0.2123, 0.8097, 0.6156], ["P", 0.7076, 0.9495, 0.5062], ["P", 0.1764, 0.1557, 0.65], ["O", 0.2925, 0.2151, 0.6917], ["O", 0.1758, 0.303, 0.539], ["O", 0.9731, 0.2406, 0.5951], ["P", 0.4694, 0.1923, 0.4583], ["O", 0.8658, 0.2886, 0.5206], ["O", 0.7518, 0.1038, 0.2014], ["P", 0.9912, 0.6146, 0.3123], ["P", 0.8477, 0.2074, 0.564], ["O", 0.1922, 0.9423, 0.261], ["O", 0.9398, 0.8812, 0.7592], ["Mg", 0.8972, 0.8811, 0.6918], ["P", 0.9562, 0.3901, 0.8677], ["O", 0.4448, 0.2621, 0.2418], ["O", 0.9767, 0.3175, 0.2141], ["Mg", 0.0471, 0.2826, 0.7742], ["P", 0.2938, 0.175, 0.3812], ["O", 0.3806, 0.2932, 0.7738], ["O", 0.9543, 0.0902, 0.2388], ["P", 0.0518, 0.5928, 0.7361], ["O", 0.9256, 0.5085, 0.4507], ["Mg", 0.2079, 0.3035, 0.4702], ["O", 0.0703, 0.715, 0.7711], ["O", 0.0713, 0.4844, 0.7579], ["O", 0.0366, 0.7693, 0.4647], ["P", 0.8337, 0.5634, 0.6712], ["O", 0.1381, 0.9351, 0.8158], ["P", 0.4546, 0.008, 0.7346], ["P", 0.4185, 0.7645, 0.3752], ["O", 0.4408, 0.4864, 0.2156], ["O", 0.5036, 0.1657, 0.7474], ["O", 0.1235, 0.6108, 0.3024], ["O", 0.3971, 0.6514, 0.3409], ["P", 0.4363, 0.9408, 0.5052], ["O", 0.5447, 0.4447, 0.2938], ["O", 0.8096, 0.0287, 0.464], ["O", 0.2699, 0.2842, 0.4029], ["Mg", 0.0382, 0.8426, 0.4003], ["O", 0.6353, 0.3468, 0.8863], ["O", 0.0606, 0.8396, 0.68], ["P", 0.7279, 0.9987, 0.754], ["Mg", 0.2149, 0.5086, 0.3184], ["O", 0.7315, 0.4092, 0.6522], ["O", 0.0417, 0.3242, 0.4382], ["O", 0.6238, 0.2497, 0.4621], ["O", 0.9609, 0.6143, 0.6354], ["O", 0.202, 0.3009, 0.6285], ["O", 0.271, 0.6921, 0.4097], ["Mg", 0.3568, 0.0169, 0.6148], ["P", 0.352, 0.6734, 0.4537], ["O", 0.0043, 0.7116, 0.3522], ["O", 0.434, 0.1854, 0.4026], ["O", 0.1726, 0.4958, 0.5925], ["O", 0.3163, 0.916, 0.7649], ["O", 0.8484, 0.4112, 0.8336], ["O", 0.3065, 0.5345, 0.4732], ["O", 0.0835, 0.1273, 0.7962], ["O", 0.1497, 0.671, 0.6929], ["P", 0.1929, 0.8332, 0.8027], ["P", 0.9355, 0.0187, 0.4352], ["P", 0.7242, 0.4419, 0.8445], ["O", 0.3935, 0.2462, 0.4865], ["Mg", 0.8257, 0.3073, 0.4542], ["P", 0.7685, 0.9092, 0.852], ["O", 0.8822, 0.8725, 0.4188], ["O", 0.6751, 0.4857, 0.2124], ["O", 0.7742, 0.6606, 0.5843], ["O", 0.6317, 0.3787, 0.7968], ["P", 0.4779, 0.2787, 0.297], ["O", 0.9625, 0.8747, 0.212], ["O", 0.5666, 0.9774, 0.7562], ["O", 0.4274, 0.9854, 0.6833], ["O", 0.075, 0.3376, 0.3463], ["P", 0.9373, 0.6246, 0.4803], ["O", 0.9454, 0.1059, 0.3883], ["O", 0.9445, 0.8987, 0.2914], ["O", 0.353, 0.7791, 0.4938], ["O", 0.7121, 0.4127, 0.5616], ["O", 0.7082, 0.9006, 0.7994], ["O", 0.9723, 0.6923, 0.2635], ["O", 0.0308, 0.0761, 0.6701], ["O", 0.8316, 0.1485, 0.7644], ["O", 0.7777, 0.6557, 0.6817], ["O", 0.6767, 0.7612, 0.873], ["P", 0.799, 0.5797, 0.549], ["H", 0.3175, 0.4754, 0.2337], ["H", 0.2402, 0.5666, 0.2349], ["H", 0.6936, 0.0046, 0.2101], ["H", 0.0743, 0.3742, 0.2278], ["H", 0.1064, 0.6125, 0.8776], ["H", 0.7062, 0.6915, 0.8642], ["H", 0.8338, 0.1784, 0.895], ["H", 0.5524, 0.2567, 0.875]]}, "structure_after_r2scan": {"lattice_angstrom": [[11.0, 0.0, 0.0], [-5.5, 9.526, 0.0], [0.0, 0.0, 28.013]], "sites_fractional": [["Mo", 0.1015, 0.6556, 0.0528], ["S", 0.7687, 0.3231, 0.998], ["S", 0.7679, 0.3229, 0.1092], ["Mo", 0.2689, 0.989, 0.0523], ["S", 0.9347, 0.6553, 0.997], ["S", 0.9351, 0.656, 0.1088], ["Mo", 0.1024, 0.1555, 0.0526], ["S", 0.7692, 0.8228, 0.9969], ["S", 0.7685, 0.8219, 0.1085], ["Mo", 0.2688, 0.4888, 0.0529], ["S", 0.9352, 0.1556, 0.9975], ["S", 0.9358, 0.1544, 0.1084], ["Mo", 0.4343, 0.8214, 0.0522], ["S", 0.1013, 0.4877, 0.9978], ["S", 0.1026, 0.4898, 0.1087], ["Mo", 0.4353, 0.3226, 0.0524], ["S", 0.1018, 0.9887, 0.9967], ["S", 0.1031, 0.9894, 0.1081], ["Mo", 0.6017, 0.6559, 0.0524], ["S", 0.2685, 0.3225, 0.9968], ["S", 0.2687, 0.3219, 0.1085], ["Mo", 0.7684, 0.9885, 0.0528], ["S", 0.4345, 0.6548, 0.9966], ["S", 0.4354, 0.656, 0.1084], ["Mo", 0.6019, 0.156, 0.053], ["S", 0.2675, 0.8214, 0.9966], ["S", 0.2686, 0.8224, 0.1082], ["Mo", 0.7682, 0.4894, 0.0531], ["S", 0.4362, 0.156, 0.9968], ["S", 0.4349, 0.156, 0.1084], ["Mo", 0.9355, 0.8224, 0.0528], ["S", 0.6024, 0.4896, 0.9967], ["S", 0.6007, 0.4896, 0.1079], ["Mo", 0.9347, 0.3219, 0.0535], ["S", 0.6021, 0.9894, 0.9969], ["S", 0.5998, 0.9869, 0.1079], ["O", 0.7193, 0.8631, 0.2339], ["P", 0.1152, 0.7497, 0.6518], ["O", 0.4077, 0.0264, 0.4711], ["O", 0.6016, 0.985, 0.4879], ["O", 0.5852, 0.2358, 0.3215], ["P", 0.0224, 0.9535, 0.7951], ["P", 0.5455, 0.4317, 0.2337], ["O", 0.7673, 0.0644, 0.5561], ["O", 0.8389, 0.191, 0.2858], ["P", 0.8696, 0.9251, 0.2413], ["O", 0.779, 0.2634, 0.6045], ["P", 0.1614, 0.3561, 0.5911], ["P", 0.0072, 0.2848, 0.3914], ["O", 0.4594, 0.1355, 0.8366], ["O", 0.493, 0.4327, 0.7106], ["O", 0.3596, 0.2375, 0.3324], ["O", 0.9341, 0.9148, 0.8436], ["P", 0.0362, 0.859, 0.261], ["O", 0.8786, 0.2759, 0.9039], ["P", 0.3545, 0.3287, 0.7281], ["P", 0.4909, 0.2233, 0.794], ["O", 0.2331, 0.0756, 0.6162], ["O", 0.0458, 0.3376, 0.834], ["O", 0.7905, 0.5872, 0.8463], ["O", 0.501, 0.7535, 0.4262], ["O", 0.5313, 0.2173, 0.6092], ["P", 0.6773, 0.3264, 0.6047], ["O", 0.468, 0.9161, 0.3666], ["O", 0.2464, 0.7696, 0.8402], ["O", 0.4485, 0.9745, 0.5565], ["O", 0.7501, 0.9195, 0.7097], ["O", 0.8728, 0.4845, 0.3166], ["O", 0.2419, 0.3595, 0.7413], ["O", 0.8592, 0.2688, 0.3881], ["O", 0.2024, 0.0443, 0.387], ["O", 0.7847, 0.6059, 0.4925], ["Mg", 0.7796, 0.2898, 0.3283], ["O", 0.8954, 0.5329, 0.716], ["P", 0.879, 0.1865, 0.2357], ["O", 0.6958, 0.8267, 0.5194], ["O", 0.0857, 0.113, 0.4723], ["O", 0.2409, 0.4874, 0.2456], ["O", 0.0467, 0.5244, 0.8894], ["O", 0.7914, 0.0185, 0.8795], ["O", 0.9592, 0.6151, 0.5375], ["O", 0.2215, 0.8054, 0.6142], ["P", 0.7263, 0.9674, 0.5087], ["P", 0.1833, 0.1438, 0.6508], ["O", 0.2865, 0.1871, 0.6959], ["O", 0.2, 0.3228, 0.5443], ["O", 0.985, 0.2354, 0.5963], ["P", 0.491, 0.203, 0.4633], ["O", 0.895, 0.3124, 0.5237], ["O", 0.7529, 0.1229, 0.2006], ["P", 0.9995, 0.6276, 0.3153], ["P", 0.8651, 0.2263, 0.5666], ["O", 0.1858, 0.952, 0.2665], ["O", 0.9378, 0.8493, 0.7583], ["Mg", 0.9037, 0.8758, 0.6915], ["P", 0.9642, 0.3803, 0.8643], ["O", 0.4544, 0.2564, 0.2476], ["O", 0.9857, 0.3253, 0.2124], ["Mg", 0.0539, 0.2704, 0.7702], ["P", 0.3156, 0.1934, 0.3873], ["O", 0.3767, 0.2555, 0.778], ["O", 0.9517, 0.0907, 0.2331], ["P", 0.0516, 0.5784, 0.7321], ["O", 0.9315, 0.5168, 0.4504], ["Mg", 0.2261, 0.3248, 0.4749], ["O", 0.0823, 0.6965, 0.77], ["O", 0.0585, 0.4577, 0.7492], ["O", 0.0511, 0.778, 0.4655], ["P", 0.838, 0.5723, 0.6696], ["O", 0.1486, 0.9237, 0.8107], ["P", 0.4672, 0.9982, 0.7326], ["P", 0.4212, 0.7697, 0.3768], ["O", 0.4448, 0.4742, 0.2163], ["O", 0.5203, 0.1546, 0.7479], ["O", 0.1355, 0.6304, 0.306], ["O", 0.4054, 0.6616, 0.3414], ["P", 0.4507, 0.9455, 0.5056], ["O", 0.5636, 0.4515, 0.294], ["O", 0.8363, 0.0574, 0.4696], ["O", 0.2936, 0.3036, 0.4093], ["Mg", 0.054, 0.8592, 0.4025], ["O", 0.6501, 0.3528, 0.888], ["O", 0.0772, 0.8386, 0.6807], ["P", 0.7366, 0.9891, 0.7529], ["Mg", 0.2242, 0.5225, 0.3159], ["O", 0.725, 0.4237, 0.6503], ["O", 0.06, 0.3433, 0.4408], ["O", 0.6438, 0.2509, 0.4671], ["O", 0.9641, 0.6182, 0.6334], ["O", 0.2143, 0.2939, 0.6327], ["O", 0.2729, 0.6883, 0.4118], ["Mg", 0.3713, 0.0135, 0.6149], ["P", 0.3587, 0.6774, 0.4552], ["O", 0.007, 0.7244, 0.3546], ["O", 0.456, 0.2029, 0.4081], ["O", 0.178, 0.4913, 0.6048], ["O", 0.3238, 0.9035, 0.7598], ["O", 0.8497, 0.3939, 0.8311], ["O", 0.3204, 0.5436, 0.4777], ["O", 0.0811, 0.1047, 0.7859], ["O", 0.1515, 0.6575, 0.6894], ["P", 0.2054, 0.8224, 0.7993], ["P", 0.9609, 0.0414, 0.4411], ["P", 0.7344, 0.4358, 0.8435], ["O", 0.4212, 0.2593, 0.4932], ["Mg", 0.8466, 0.317, 0.4562], ["P", 0.7846, 0.9039, 0.8511], ["O", 0.9044, 0.8934, 0.4264], ["O", 0.6788, 0.4714, 0.2105], ["O", 0.7794, 0.6688, 0.5836], ["O", 0.6335, 0.3683, 0.7978], ["P", 0.4955, 0.2876, 0.3017], ["O", 0.9608, 0.873, 0.2121], ["O", 0.5726, 0.9594, 0.7543], ["O", 0.4457, 0.9841, 0.6808], ["O", 0.0977, 0.3529, 0.3489], ["P", 0.9462, 0.634, 0.4799], ["O", 0.9733, 0.1242, 0.3932], ["O", 0.9321, 0.9021, 0.2902], ["O", 0.3585, 0.7842, 0.4945], ["O", 0.7138, 0.4216, 0.5596], ["O", 0.7236, 0.8963, 0.7986], ["O", 0.973, 0.6988, 0.2666], ["O", 0.0337, 0.0643, 0.6671], ["O", 0.8364, 0.1408, 0.7613], ["O", 0.7849, 0.6667, 0.68], ["O", 0.6925, 0.7553, 0.8713], ["P", 0.8041, 0.5895, 0.5477], ["H", 0.3267, 0.4753, 0.2337], ["H", 0.2549, 0.5718, 0.2296], ["H", 0.6922, 0.022, 0.2054], ["H", 0.0836, 0.3796, 0.2258], ["H", 0.1203, 0.6048, 0.8716], ["H", 0.723, 0.6867, 0.8623], ["H", 0.8492, 0.1752, 0.8962], ["H", 0.5784, 0.2541, 0.8819]]}, "definitions": "The barrier for holes is the channel's valence edge less the insulator's, and that for electrons is the insulator's conduction edge less the channel's. By our own rule, the glass's valence edge passes over one filled level for every 20 anions, which in oxides usually puts it 0.2 to 0.7 eV under the highest, and with nitrogen can put it further. Its conduction edge passes over up to as many empty levels that are spread over fewer than ten atoms.", "run_times": ["r²SCAN and HSE06 on the channel in our DFT code, 2 runs (3 to 12 atoms): 8 to 30 s each on 16 vCPUs (AMD EPYC, Intel Xeon).", "melt, quench and vibrations of the glass with PET-MAD, 6 runs (112 atoms): 2,535 to 2,893 s each on 4 vCPUs (AMD EPYC).", "r²SCAN relaxation of the glass in our DFT code, with no result: 626 s on 16 vCPUs (AMD EPYC).", "r²SCAN relaxation of the glass in our DFT code, 5 runs (112 atoms): 201 to 725 s each on 16 vCPUs (AMD EPYC).", "levels of the glass in our DFT code, once with HSE06 and twice with dielectric-dependent PBE0, 5 runs (112 atoms): 288 to 422 s each on 16 vCPUs (AMD EPYC).", "melt and quench of the film with PET-MAD, 16 runs (140 atoms): 1,125 to 2,765 s each on 4 vCPUs (AMD EPYC, Intel Xeon).", "relaxation of the sheet on the film with PET-MAD and D3, 16 runs (176 atoms): 482 to 892 s each on 4 vCPUs (AMD EPYC).", "r²SCAN+rVV10 relaxation of the stack in our DFT code, 16 runs (176 atoms): 70 to 193 s each on 16 vCPUs (AMD EPYC, Intel Xeon)."]}